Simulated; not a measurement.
{"formula": "Hf2MnPd", "space_group": "P4/mmm", "property": "orbital make-up of the electronic states", "method": {"name": "r²SCAN, with Löwdin's projections of the states", "program": "our DFT code", "known_error": "In our tests on 61 crystals, our DFT code and VASP agreed within 0.05 eV on a centre and 1 point on a share nine times in ten, but another choice of orbitals often changes a share by 10 to 60% of itself, and typically moves a centre by 0.1 eV, or by 0.3 for an early metal's d and 0.7 for a metal's p."}, "notes": ["Our DFT code projects the states on free atoms' orbitals, made orthogonal by Löwdin's method, and our own script averages over energy, so counts and shares are approximate.", "A shell's centre is the mean energy of the middle 80% of its filled states, over all its element's atoms, and its marks are the means around their 10% and 90% points. Its count includes its share of the bonds, so a formally empty shell has one too.", "Energies are from the Fermi level, and states are counted down to −12 eV, or −17 for Hf 5d. A shell may have gaps between its marks, so its centre is a mean and needn't be a level. Weight in a distant band can pull a mark far out, and the centre too.", "Densities of states are of both spins, and are converged to about 5%, except beside narrow peaks and in dips. Those at the Fermi level are averaged over about 0.1 eV, so beside a steep edge they take in its tail.", "The rest of the states lies in shells that aren't named, such as most elements' outer s, or in no orbital, as between the atoms. Most metals' empty p shells aren't projected on, so their neighbours' counts and shares take in part of that weight.", "These states are calculated without spin–orbit coupling, which would split Hf 5d."], "structure": {"cell": {"a": 3.207, "c": 6.514}, "sites": [["Hf", "2g", 0, 0, 0.2321], ["Mn", "1c", 0.5, 0.5, 0], ["Pd", "1d", 0.5, 0.5, 0.5]], "relaxed_in": "r²SCAN", "starting_structure": "a calculated one from the Open Quantum Materials Database"}, "values": {"filled_shells": {"Hf 5d": {"electrons_per_atom": 3.0, "centre_eV": -2.59, "lower_mark_eV": -4.9, "upper_mark_eV": -0.8}, "Mn 3d": {"electrons_per_atom": 6.0, "centre_eV": -1.56, "lower_mark_eV": -2.9, "upper_mark_eV": -0.8}, "Pd 4d": {"electrons_per_atom": 9.2, "centre_eV": -4.12, "lower_mark_eV": -5.1, "upper_mark_eV": -2.4}}, "states_at_the_fermi_level_per_eV_per_atom": 0.53, "mean_states_per_eV_per_atom_in_ranges_from_the_fermi_level": {"−1.5 to 0 eV": 0.89, "−0.3 to 0 eV": 0.55, "0 to 0.3 eV": 0.52, "0 to 1.5 eV": 0.84}, "shares_at_the_fermi_level_percent": {"Hf 5d": 46, "Mn 3d": 20, "Pd 4d": 12, "the rest": 22}, "states_at_the_fermi_level_per_eV_per_atom_of_its_element": {"Hf 5d": 0.49, "Mn 3d": 0.43, "Pd 4d": 0.25}}, "ground_state": {"method": "r²SCAN", "program": "our DFT code", "energy_above_hull_meV_per_atom": 49, "magnetic_order": "none"}, "notes_on_the_results": {"notes": ["Within 1.5 eV of the Fermi level the density of states, per eV and atom and averaged over about 0.1 eV, is highest (1.75) at the lower end of that range. Within 1.5 eV of the Fermi level it is lowest (0.31) at −0.45 eV."]}, "run_times": {"this_property": ["Our DFT code, r²SCAN single point with density of states (4 atoms, 726 k-points, 4,000-point k-mesh for the density of states): 23 s on 4 vCPUs (AMD EPYC)."]}}